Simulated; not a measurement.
{"formula": "ZnMnScS4", "space_group": "Imma", "property": "magnetocrystalline anisotropy and orbital moments", "method": {"name": "r²SCAN with spin–orbit coupling, in the projected form, by second variation, summed by tetrahedra, without the spins' canting", "program": "dft", "known_error": "On 20 ferromagnetic metals in our tests, given their measured structures and orders, it had the measured easy direction for 16 and the anisotropy constant within a factor of two for 10, but another order can reverse its sign. r²SCAN has no unique form for spins that can tilt. On 60 random magnets with small cells, in the DFT code but with smearing, older PAW data and coarser k-meshes, the spin–orbit part in its multicollinear form, which we trust less, differed from the projected form's by a median of 21%, and had the other sign for 6."}, "notes": ["The anisotropy field is 2K/M, the magnetic hardness is √(K/μ₀M²), and the bound on the energy product is for a coercivity as large as that field.", "The anisotropy is for 0 K, and includes the dipolar energy.", "An element's sites are numbered as they come in the structure.", "The remaining notes are on the crystal's structure and ground state.", "Without a U, r²SCAN can turn an insulating sulfide or selenide with moments into a metal, as r²SCAN did GaV₄S₈ in our tests, though most such metals had no gap in HSE06 either.", "r²SCAN can give a metal moments that are too large, or that the real one lacks, and can choose the wrong order."], "structure": {"cell": {"a": 7.368, "b": 7.365, "c": 10.079}, "sites": [["Zn", "4e", 0, 0.25, 0.6268], ["Mn", "4a", 0, 0, 0], ["Sc", "4c", 0.25, 0.25, 0.25], ["S", "8h", 0, 0.0089, 0.239], ["S", "8i", 0.2316, 0.25, 0.9976]], "relaxed_in": "r²SCAN", "starting_structure": "a calculated one from the Alexandria database"}, "values": {"anisotropy_constant_MJ_per_m3": 0.069, "anisotropy_energy_meV_per_magnetic_atom": 0.059, "easy_axis": "b", "hard_axis": "c", "direction_is_clear_of_the_k_point_error": true, "anisotropy_field_T": 0.51, "magnetic_hardness_parameter": 0.86, "bound_on_the_energy_product_kJ_per_m3": 23, "spin_magnetisation_T": 0.34}, "ground_state": {"method": "r²SCAN", "program": "dft", "energy_above_hull_meV_per_atom": 50, "magnetic_order": "ferromagnetic"}, "notes_on_the_results": {"notes": ["Spin–orbit coupling is added to the collinear state by second variation. In r²SCAN the spin moments within atomic spheres are Mn 3.77, S1 −0.03 μB.", "The easiest direction is b. Spins along a cost 0.059 meV per magnetic atom more, and along c, the hardest, 0.270. The barrier between the first two is K = 0.069 MJ/m³, to within about 0.001 from the k-points and how they are summed.", "In meV per magnetic atom, the energy along a less that along b is made of +0.014 from spin–orbit coupling in second variation with smearing, +0.001 from removing the smearing and +0.044 from the dipolar fields between the atoms (without a sample's shape). Half the change in each element's spin–orbit energy is Zn +0.002, Mn +0.010, Sc +0.000, S +0.001. That splits what two elements cause together equally between them, and would add up to the first part if second order were exact.", "Orbital moments projected on orthogonalised (Löwdin) atomic orbitals are all under 0.002 μB.", "The dipolar part is summed over the spin density of the run without spin–orbit coupling. It leaves out each atom's field on itself, taking an atom to be all the points that lie nearest to it. With touching spheres as the atoms, it would be +0.043 meV per magnetic atom, in place of +0.044.", "In its projected form, r²SCAN sees the spin density only along the direction that is being tested, so a tilt of the spins away from that direction has no exchange field. Symmetry lets the spins cant when they lie along some of these directions. The projected form leaves out the energy of that canting, which can exceed the whole anisotropy, and reverse its sign.", "The finest k-mesh has 1,000 points. The directions' energies are summed on it by tetrahedra, which have no smearing but converge more slowly with the k-mesh. The density, the spin and orbital moments and the elements' shares have a Gaussian smearing of 0.1 eV. The PAW data and the cutoff, of 528 eV, are the defaults of the DFT code."]}, "run_times": {"this_property": ["r²SCAN single point (14 atoms, 5×5×5 k-mesh, spin-polarised): 38 s on 4 vCPUs (Intel Xeon).", "NumPy and SciPy, dipolar sum over the spin density: 17 s on 4 vCPUs (Intel Xeon).", "r²SCAN single point with force-theorem magnetic anisotropy, continued from the converged state (14 atoms, 5×5×5 k-mesh, 10×10×10 k-mesh for the non-self-consistent bands, spin-polarised): 7.2 min on 4 vCPUs (Intel Xeon).", "Together these used 32 vCPU-minutes."]}}